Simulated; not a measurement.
{"formula": "C8H6ClN3O2S4", "space_group": "P-1", "property": "Bader charges", "method": {"name": "r²SCAN+rVV10, with Bader's analysis of the density", "program": "our DFT code", "known_error": "In our tests on over 100 crystals, our DFT code's and VASP's mean charges of an element differed by 0.01 e in the median, and by about 0.3 e at most, in perchlorates, where our DFT code's match a calculation with all the electrons."}, "notes": ["Sites are numbered by element in the order of the structure's list, and are given only where an element's atoms differ by 0.05 e or more.", "A Bader charge is not an oxidation state: in a salt it's usually smaller, and in an alloy it also counts how the atoms share the space.", "Our own script averages the atoms' charges, and gives any maximum of the density on a bond between two like atoms of a non-metal or metalloid to those atoms."], "caution": "The crystal's structure or ground state is in some doubt; see the notes after the results.", "values": {"mean_charges_e": {"C": 0.41, "H": 0.09, "O": -1.25, "N": -1.27, "S": 0.66, "Cl": -0.14}, "charges_of_unlike_sites_e": {"C1": 0.95, "C2": 0.64, "C3": 0.57, "C4": 0.83, "C5": -0.2, "C6": -0.19, "C7": 0.88, "C8": -0.21, "O1": -1.18, "O2": -1.32, "N1": -1.24, "N2": -1.21, "N3": -1.35, "S1": 0.21, "S2": 0.32, "S3": 0.86, "S4": 1.27}, "mean_basin_volumes_Å3": {"C": 9.0, "H": 6.3, "O": 17.0, "N": 17.8, "S": 21.0, "Cl": 29.5}}, "structure": {"cell": {"a": 8.06, "b": 9.029, "c": 9.727, "alpha": 112.28, "beta": 95.73, "gamma": 100.8}, "sites": [["C", "2i", 0.015, 0.2409, 0.1983], ["C", "2i", 0.0772, 0.6962, 0.8885], ["C", "2i", 0.1961, 0.5178, 0.9376], ["C", "2i", 0.2126, 0.224, 0.7751], ["C", "2i", 0.2384, 0.6235, 0.5268], ["C", "2i", 0.2463, 0.37, 0.9132], ["C", "2i", 0.2514, 0.6527, 0.086], ["C", "2i", 0.4715, 0.1514, 0.4366], ["H", "2i", 0.1705, 0.5287, 0.5587], ["H", "2i", 0.1794, 0.728, 0.5559], ["H", "2i", 0.2438, 0.5725, 0.4066], ["H", "2i", 0.3368, 0.095, 0.3839], ["H", "2i", 0.4497, 0.9379, 0.5939], ["H", "2i", 0.4855, 0.2124, 0.5591], ["O", "2i", 0.3411, 0.6542, 0.1963], ["O", "2i", 0.4379, 0.7912, 0.7959], ["N", "2i", 0.0906, 0.1867, 0.2676], ["N", "2i", 0.0999, 0.547, 0.8325], ["N", "2i", 0.266, 0.0958, 0.7726], ["S", "2i", 0.1692, 0.8204, 0.0787], ["S", "2i", 0.365, 0.3513, 0.0604], ["S", "2i", 0.3709, 0.1109, 0.9298], ["S", "2i", 0.4537, 0.6961, 0.6334], ["Cl", "2i", 0.106, 0.2118, 0.6084]], "relaxed_in": "r²SCAN+rVV10", "starting_structure": "a measured one from the Crystallography Open Database"}, "ground_state": {"method": "r²SCAN+rVV10", "program": "our DFT code", "energy_above_hull_meV_per_atom": 363, "magnetic_order": "none"}, "notes_on_the_results": {"notes": ["The remaining notes are on the crystal's structure and ground state.", "Its volume ends 5% smaller than in the measured structure from which it began. The calculation leaves out thermal and zero-point expansion.", "In our tests on crystals of molecules, so narrow a gap in r²SCAN+rVV10 was typically 25 to 40% narrower than HSE06's, which may itself be too narrow."]}, "run_times": {"this_property": ["Our DFT code, r²SCAN+rVV10 single point with Bader charges (48 atoms, 80 k-points): 69 s on 16 vCPUs (Intel Xeon)."]}}